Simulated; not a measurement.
{"formula": "Rb4TlI5", "space_group": "Immm", "property": "spin–orbit splittings at the band edges", "method": {"name": "r²SCAN with spin–orbit coupling", "program": "dft", "known_error": "In our tests on 11 semiconductors with no atom heavier than tellurium, r²SCAN's split-off energies were typically 5% under the measured ones (in Carrier and Wei, arXiv:cond-mat/0403409), while its gaps are usually too narrow, and its spin splittings have had only one test against measurement (Sakano et al., arXiv:1205.3005)."}, "notes": ["The bands, and so the gap, were made self-consistent with spin–orbit coupling, with no atom moved.", "The crystal has an inversion, which with time reversal keeps every level twofold, so no band's spins are split.", "Coordinates of k are in the reciprocal axes of the conventional cell.", "The remaining notes are on the crystal's structure and ground state.", "Without spin–orbit coupling, the gap in r²SCAN+rVV10 of a halide of Tl or Pb is typically about 10% too narrow.", "With spin–orbit coupling a gap in r²SCAN+rVV10 is usually too narrow, so it needn't be nearer the real one than the gap without."], "structure": {"cell": {"a": 5.112, "b": 7.228, "c": 25.582}, "sites": [["Rb", "4i", 0, 0, 0.1974], ["Rb", "4i", 0, 0, 0.4007], ["Tl", "2a", 0, 0, 0], ["I", "2d", 0.5, 0, 0.5], ["I", "4j", 0.5, 0, 0.0951], ["I", "4j", 0.5, 0, 0.299]], "relaxed_in": "r²SCAN+rVV10", "starting_structure": "a calculated one from the Alexandria database"}, "values": {"r²SCAN_gap_without_the_coupling_eV": 3.78, "r²SCAN_gap_with_the_coupling_eV": 3.21, "valence_top_at": "near k = (0.25, 0.5, 0.25)", "conduction_bottom_at": "zone-boundary point k = (0, 0.5, 0.5)", "valence_spin_splitting_meV": 0, "valence_spin_splitting_coefficient_α_eV_Å": 0, "conduction_spin_splitting_meV": 0, "conduction_spin_splitting_coefficient_α_eV_Å": 0}, "ground_state": {"method": "r²SCAN+rVV10", "program": "dft", "energy_above_hull_meV_per_atom": 7, "magnetic_order": "none"}, "notes_on_the_results": {"notes": ["Without the coupling, the conduction edge at the zone-boundary point k = (0.5, 0.5, 0) has three levels within 1.26 eV. With it, the second pair of levels there lies 1.02 eV higher than the first, and the third 1.63 eV higher. The closest fit to one threefold level has a split-off energy of 950 meV. That doesn't count as a value, since levels so far apart may be unrelated, and fit by chance.", "Without the coupling, the valence edge isn't a threefold level that lies clear of the other bands, so it gets no split-off energy."]}, "run_times": {"this_property": ["r²SCAN single point, 2 runs (10 atoms): 14 s (25 k-points) and 24 s (80 k-points) on 4 vCPUs (Intel Xeon).", "r²SCAN single point with band energies, 2 runs (10 atoms, 25 k-points): 25 s (bands at 28 k-points) and 33 s (bands at 38 k-points) on 4 vCPUs (Intel Xeon).", "r²SCAN+SOC single point with band energies (10 atoms, 25 k-points, with a search for the band edges over many further k-points): 34 s on 16 vCPUs (Intel Xeon).", "Together these used 15 vCPU-minutes."]}}